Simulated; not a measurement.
{"formula": "ScTi2Sb", "space_group": "Cmcm", "property": "relaxed structure and formation energy", "method": {"name": "r²SCAN", "program": "dft", "known_error": "On compounds other than oxides and halides in our tests, it missed measured formation enthalpies by 0.06 eV per atom and volumes by 1.6% on average. Its competing phases and elements may have used one too. Put on one zero, their energies agreed within 0.13 meV per atom in nine of ten, but about one magnetic run in fifty ended in another state."}, "notes": ["A learned potential took the relaxation's first steps, and DFT finished it. No distortion of lower symmetry was looked for, except any that an order of spins or orbitals brings, so the crystal may be unstable against one.", "The values with spin–orbit coupling rest on a further run, with no atom moved and the spins started along c. All the others leave it out.", "The hull is built from a list of measured and predicted phases of these elements, in the same method. Most of those were relaxed by a learned potential and then loosely by DFT, which in a few left the potential's cell as it was.", "In our tests the cohesive energies of 22 transition metals missed by 0.4 eV per atom on average, and a compound carries its elements' errors in proportion.", "The states at the Fermi level are averaged over about 0.1 eV.", "A label such as Ti1 counts that element's sites, in the structure's order.", "Our list of phases has no other structure of this formula, so none was compared."], "caution": "Some of these results are doubtful; see the notes after them.", "structure": {"cell": {"a": 4.032, "b": 19.91, "c": 4.028}, "sites": [["Sc", "4c", 0, 0.1926, 0.25], ["Ti", "4c", 0, 0.5517, 0.25], ["Ti", "4c", 0, 0.9476, 0.25], ["Sb", "4c", 0, 0.3402, 0.25]], "relaxed_in": "r²SCAN", "before_relaxation": {"source": "a guess, made by putting other elements into another crystal's structure, and relaxing or resizing it with learned potentials", "space_group": "Cmcm", "cell": {"a": 4.043, "b": 19.813, "c": 4.059}, "sites": [["Sc", "4c", 0, 0.1911, 0.25], ["Ti", "4c", 0, 0.5508, 0.25], ["Ti", "4c", 0, 0.9504, 0.25], ["Sb", "4c", 0, 0.3404, 0.25]]}}, "values": {"formation_energy_eV_per_atom": -0.636, "energy_above_hull_meV_per_atom": 0, "cohesive_energy_eV_per_atom": 4.62, "band_gap_eV": 0.0, "states_at_fermi_level_per_eV_per_atom": 0.86, "unenhanced_sommerfeld_coefficient_mJ_per_K2_per_mol_of_atoms": 2.02, "density_g_per_cm3": 5.39, "volume_Å3_per_atom": 20.21, "magnetic_order": "antiferromagnetic", "kind_of_order_is_decided_in_this_method": false, "net_moment_μB_per_formula_unit": 0.0, "formation_energy_with_spin_orbit_eV_per_atom": -0.636, "band_gap_with_spin_orbit_eV": 0.0, "states_at_fermi_level_with_spin_orbit_per_eV_per_atom": 0.86, "dimensions_of_bonding": 3, "is_polar": false, "nearest_neighbours_Å": {"Ti–Ti": 2.85, "Sc–Sb": 2.92}, "neighbours": {"Sc": "5 Sb (4 at 2.92 and 1 at 2.94 Å), 4 Ti (2 at 3.44 and 2 at 3.45 Å) and 4 Sc at 3.65 Å", "Ti1": "8 Ti (4 at 2.85, 2 at 2.88 and 2 at 2.89 Å), 2 Sb at 2.95 Å and 2 Sc at 3.45 Å [cuboctahedron]", "Ti2": "8 Ti (4 at 2.85, 2 at 2.89 and 2 at 2.90 Å), 2 Sb at 2.94 Å and 2 Sc at 3.44 Å [cuboctahedron]", "Sb": "5 Sc (4 at 2.92 and 1 at 2.94 Å) and 4 Ti (2 at 2.94 and 2 at 2.95 Å)"}, "lowest_mixture_of_other_formulas": [{"formula": "ScTiSb", "space_group": "P4/nmm", "share_of_atoms": 0.75, "formation_energy_eV_per_atom": -0.815, "structure_is_from": "Alexandria"}, {"formula": "Ti", "share_of_atoms": 0.25}], "energy_above_that_mixture_meV_per_atom": -26}, "notes_on_the_results": {"notes": ["The formation energy is relative to hcp Sc (ferromagnetic in r²SCAN, unlike the real metal; the moments lower that metal by about 40 meV per Sc atom), ω-Ti (lower in r²SCAN than its usual form) and rhombohedral Sb.", "The relaxed crystal is itself among the listed phases, one built by analogy with a form of ScHf₂Sb.", "The magnetic order is undecided, since the lowest states are too close to rank with confidence. DFT often gives a metal weak moments that the real one lacks, so this one's may not be real."]}, "run_times": {"relaxation_and_ground_state": ["The learned potential PET-MAD, first guess at the structure, which DFT may not use (8 atoms): 15 s on 4 vCPUs (AMD EPYC).", "r²SCAN single point, 11 runs (8 atoms): from 14 s (60 k-points, spin-polarised) to 2.0 min (320 k-points, spin-polarised, light settings) on 4 vCPUs (AMD EPYC), summing to 6.7 min.", "r²SCAN single point, 2 runs (spin-polarised): 18 s (16 atoms, 160 k-points, light settings) and 31 s (8 atoms, 560 k-points) on 16 vCPUs (AMD EPYC).", "r²SCAN relaxation, 3 runs (8 atoms, 270 k-points): from 10 s (5 steps) to 41 s (spin-polarised, 7 steps) on 16 vCPUs (AMD EPYC), summing to 64 s.", "r²SCAN single point with band energies (8 atoms, 560 k-points, bands at 239 k-points, spin-polarised): 41 s on 16 vCPUs (AMD EPYC).", "r²SCAN single point with density of states (8 atoms, 100 k-points, 800-point k-mesh for the density of states, spin-polarised): 20 s on 16 vCPUs (AMD EPYC).", "r²SCAN+SOC single point with density of states (8 atoms, 100 k-points, 800-point k-mesh for the density of states): 2.6 min on 16 vCPUs (AMD EPYC).", "Together these used 1.9 vCPU-hours."]}}